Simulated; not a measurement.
{"what": "the O 1s, Ti 2p and N 1s XPS lines at a defect", "defect": "interstitial O", "place": "2.4 Å inside the electrode from interface 1", "stack": "monoclinic HfO₂(010) between TiN(001) electrodes with 7.5 more O per nm²", "series": ["XPS lines: Interstitial O, in a stack of monoclinic HfO₂(010) between TiN(001) electrodes with 7.5 more O per nm², by its depth", "XPS lines: Interstitial O inside the electrode, for monoclinic HfO₂ between electrodes, by the electrode"], "model": "The clean cell has 304 atoms and an area of 107 Å², with sides of 10.6 and 10.7 Å. It repeats the electrode and the oxide with no vacuum, so it's a shorted capacitor with two interfaces, whose outer planes of metal are 21.9 Å apart. The electrode is 5 atomic planes of rock-salt TiN(001). It's strained by +2.5% and −3.0% in the plane, to fit the oxide, which has r²SCAN's lattice. The oxide has 8 O atoms beyond its formula for each interface. From interface 1 to 2, its planes of 8 cations have 16, 16, 16, 16, 16, 16, 16 and 16 O atoms before, between and after them. The learned potential PET-MAD annealed its faces from 2200 K, with springs that kept the electrode whole and the layers from mixing. r²SCAN took the lowest of 3 such stacks, tried 14 local disturbances on it (none of the last round lowered it by over 0.06 eV), and relaxed its atoms and period. It is one model, and a real interface has many structures.", "method": "XPS binding energies by ΔSCF in VASP 6.6.1, with plane waves to 420 eV and PAW potentials, in the meta-GGA r²SCAN, the meta-GGA LAK and the GGA PBEsol, each self-consistent. A binding energy is the total energy with one core electron taken from one atom, less the ground state's, with the atoms held. The valence electrons relax about the hole. The hole is spherical and has no spin, and the other core electrons are frozen, so there are no multiplets, spin–orbit splittings, satellites or widths. The structures were relaxed beforehand in our DFT code's r²SCAN. The runs have the one k-point (¼, ¼, 0), 0.2 eV of Gaussian smearing and no spin. The electron goes to the Fermi level, so the cell stays neutral. The hole's periodic images are removed by this study's own model of a Gaussian charge between grounded plates, with the oxide's calculated optical permittivity. The metal's electrons screen the hole, partly on its own atom, whose gain is counted in the bands within about 1 eV of the Fermi level. Holes are made only in the metal and within about 5.5 Å of it, since in so small a cell a further one and its images can pull the oxide's conduction band down to the Fermi level. The defect has the lowest form that a search found near its site, from starts that were built by rule or proposed by learned potentials. It's named as it was built, and its bonds show what it became. Only a few of the added and near atoms have a hole. Most near ones were picked for a bond to an added atom or for the largest change of their potential in our DFT code, so they aren't typical. The Fermi level sets its charge. Its own images are removed by that model too, with the static permittivity and a charge that is fitted to the far atoms' levels. The PAW files are Hf_sv_GW, N, O and Ti_sv. Where mixing didn't settle, a run went on by direct minimisation, and any error from FEXCP is that first try's.", "known_errors": "Against measurements, this study's HSE06 values (r²SCAN's at metals) were off on average by 0.32 eV (28.4%) in 55 shifts of atoms at interfaces or defects (with the right sign in 50 of the 51 of 0.3 eV or more), 0.33 eV (12.1%) in 16 shifts between layers (with the right sign in 16 of the 16 of 0.3 eV or more) and 0.42 eV (42% of a typical shift of 1 eV) in 38 lines counted from another element's or from a metal's Fermi level. Our marks are 25% with nine right signs in ten for each of the first two groups, and 0.5 eV for the third. By those, the first misses. Without GeO₂'s values, whose miss led us to change Ge's PAW file, the first group was 0.29 eV (26.6%) off, and the first misses. 49 more measured values have no calculated one. A measured peak's assignment to a bonding is itself often inferred, and some were measured on another shell, as Ga's and Ge's 3d. Of the shifts in the first two groups, O's 12 were 0.50 eV (32.1%) off. As a test of the frozen core, HSE06's shifts between gas molecules were set against all-electron ΔSCF in PySCF: O 1s was, on average over 15 shifts, 0.02 eV (1%) off; Ti 2p was, in one shift, 0.29 eV (7%) too large; N 1s was, on average over 5 shifts, 0.07 eV (2%) off. The oxide's binding energies include this model's interface dipole, and are probably too high: against 18 measurements, such stacks' barriers for electrons in our DFT code's HSE06 were 0.8 eV off on average (25%) with oxidised interfaces and 1.3 eV (42%) with stoichiometric ones, mostly too low. In r²SCAN, in two stacks on Ru, a 4 × 4 mesh of k-points lowered the metal's line by 0.12 to 0.13 eV, which can be most of a metal atom's shift, and six of the oxide's by up to 0.06 eV (6% of a shift of 1 eV). In four stacks, twice the area moved eight of the oxide's lines by −0.07 to +0.12 eV. It raised most those whose hole draws part of an electron into the oxide, as happens where the barrier is low. ", "notes": ["With the defect, the added O305 has taken the site of N90, which has moved by 2.6 Å; 9 bonds beyond the defect's own atoms have formed or broken, so the changes include a rearrangement of the stack."], "conventions": "A shift is positive where the binding energy is higher, and counts from a layer's mean line in the clean stack: O 1s from that of the monoclinic HfO₂(010) and Ti 2p and N 1s from that of the electrode. A mean line is that of the layer's regular inner atoms, with their mean initial state and the mean screening of up to three of them. In the oxide they are those 3 to 5.5 Å from the metal, which screens them more than it would a thick film, and so unevenly that this zero is uncertain by a few tenths of an eV. A shift's initial-state part is that of the core's Kohn–Sham level in the ground state, and its final-state part is the rest, which comes from how the hole is screened. Each binding energy is calculated as a difference from the same line in a gas, and put on an absolute scale by the measured O 1s at 539.9 eV in H₂O (as given in Huang, J. Chem. Theory Comput., 20, 7990, 2024), Ti 2p₃/₂ at 465.4 eV in TiCl₄ (as given in Kahk, Faraday Discuss., 236, 364, 2022) and N 1s at 405.56 eV in NH₃ (as given in Huang, J. Chem. Theory Comput., 20, 7990, 2024). A shift uses no measured value. Bader charges are our DFT code's, in r²SCAN, without the hole. Atoms keep their numbers in the clean stack. A depth counts from the plane that divides two layers, which an interface's own atoms can lie on either side of. Added atoms follow the last. A change is an atom's binding energy with the defect, less its own in the clean stack. Places in Å count from the defect's centre, with z across the layers.", "mean_lines_of_the_clean_stack": [{"line": "Ti 2p", "layer": "electrode", "inner_atoms": 12, "of_which_a_hole_counts_in_the_mean": 1, "shift_eV": "the zero", "Ti 2p₃/₂ binding energy from the Fermi level, eV": {"r²SCAN": 455.15, "LAK": 455.02, "PBEsol": 455.58}, "standard_deviation_of_their_initial_state_shifts_in_PBEsol_eV": 0.04}, {"line": "N 1s", "layer": "electrode", "inner_atoms": 12, "of_which_a_hole_counts_in_the_mean": 1, "shift_eV": "the zero", "N 1s binding energy from the Fermi level, eV": {"r²SCAN": 397.06, "LAK": 397.0, "PBEsol": 397.29}, "standard_deviation_of_their_initial_state_shifts_in_PBEsol_eV": 0.08}, {"line": "O 1s", "layer": "monoclinic HfO₂(010)", "inner_atoms": 32, "of_which_a_hole_counts_in_the_mean": 3, "shift_eV": "the zero", "O 1s binding energy from the Fermi level, eV": {"r²SCAN": 530.64, "LAK": 530.63, "PBEsol": 530.7}, "standard_deviation_of_their_initial_state_shifts_in_PBEsol_eV": 0.21, "part of the line that is screening by the other layers, in the continuum model, eV": -0.27}], "the_same_atoms_in_the_clean_stack": [{"atom": "Ti72", "place": "4.5 Å into the electrode from the electrode's outer plane at interface 2", "bonds_angstrom": {"N61": 2.095, "N69": 2.095, "N60": 2.137, "N51": 2.137, "N90": 2.215, "N42": 2.215}, "bader_charge": 1.8, "Ti 2p shift, eV": {"r²SCAN": -0.14, "LAK": -0.15, "PBEsol": -0.11}, "parts_of_PBEsol's_shift_eV": {"initial_state": -0.07, "final_state": -0.04}, "Ti 2p₃/₂ binding energy from the Fermi level, eV": {"r²SCAN": 455.01, "LAK": 454.87, "PBEsol": 455.47}}, {"atom": "N73", "place": "2.4 Å into the electrode from the electrode's outer plane at interface 1", "bonds_angstrom": {"Ti55": 2.069, "Ti76": 2.074, "Ti84": 2.091, "Ti94": 2.139, "Ti85": 2.143}, "bader_charge": -1.71, "N 1s shift, eV": {"r²SCAN": -0.52, "LAK": -0.54, "PBEsol": -0.52}, "parts_of_PBEsol's_shift_eV": {"initial_state": -0.46, "final_state": -0.06}, "N 1s binding energy from the Fermi level, eV": {"r²SCAN": 396.54, "LAK": 396.46, "PBEsol": 396.77}}], "with_the_defect": [{"place": "2.4 Å into the electrode from the electrode's outer plane at interface 1", "new_bonds_angstrom": {"Ti72–O305": 2.09, "Ti84–O305": 2.23, "N90–N99": 1.35, "N90–Ti103": 2.1, "Ti93–O305": 2.2, "Ti94–O305": 2.21, "Ti96–O305": 2.15, "Ti111–O126": 2.2}, "broken_bonds_angstrom": {"Ti72–N90": 4.55, "N79–Ti111": 2.98, "N90–Ti93": 4.37, "N90–Ti94": 3.16, "N90–Ti96": 3.64, "N99–Ti120": 2.92}, "atoms_with_a_hole": [{"atom": "O305", "which": "added", "place": "2.4 Å into the electrode from the electrode's outer plane at interface 1", "bonds_angstrom": {"Ti72": 2.09, "Ti96": 2.153, "Ti93": 2.196, "Ti94": 2.207, "Ti84": 2.231}, "bader_charge": -1.41, "O 1s shift, eV": {"r²SCAN": 0.23, "LAK": 0.24, "PBEsol": 0.23}, "parts_of_PBEsol's_shift_eV": {"initial_state": 1.24, "final_state": -1.01}, "O 1s binding energy from the Fermi level, eV": {"r²SCAN": 530.87, "LAK": 530.88, "PBEsol": 530.93}}, {"atom": "Ti72", "which": "bonded to the added O", "place": "4.4 Å into the electrode from the electrode's outer plane at interface 2", "bonds_angstrom": {"N69": 2.084, "O305": 2.09, "N61": 2.097, "N60": 2.129, "N51": 2.134, "N42": 2.165}, "bader_charge": 1.87, "Ti 2p shift, eV": {"r²SCAN": -0.01, "LAK": -0.02, "PBEsol": 0.0}, "parts_of_PBEsol's_shift_eV": {"initial_state": 0.1, "final_state": -0.1}, "Ti 2p₃/₂ binding energy from the Fermi level, eV": {"r²SCAN": 455.13, "LAK": 455.0, "PBEsol": 455.58}, "change_eV": {"r²SCAN": 0.12, "LAK": 0.13, "PBEsol": 0.11}, "parts_of_PBEsol's_change_eV": {"initial_state": 0.18, "final_state": -0.07}}, {"atom": "N73", "which": "2.9 Å from the defect's centre", "place": "2.5 Å into the electrode from the electrode's outer plane at interface 1", "bonds_angstrom": {"Ti55": 2.013, "Ti76": 2.05, "Ti84": 2.107, "Ti94": 2.175, "Ti85": 2.202}, "bader_charge": -1.68, "N 1s shift, eV": {"r²SCAN": -0.7, "LAK": -0.73, "PBEsol": -0.68}, "parts_of_PBEsol's_shift_eV": {"initial_state": -0.59, "final_state": -0.09}, "N 1s binding energy from the Fermi level, eV": {"r²SCAN": 396.36, "LAK": 396.26, "PBEsol": 396.62}, "change_eV": {"r²SCAN": -0.19, "LAK": -0.2, "PBEsol": -0.16}, "parts_of_PBEsol's_change_eV": {"initial_state": -0.12, "final_state": -0.04}}], "near_atoms_angstrom": {"O305": [0.0, 0.0, 0.0], "Ti72": [0.01, -0.02, -2.09], "Ti96": [2.09, -0.49, 0.16], "Ti93": [0.36, 2.16, 0.18], "Ti94": [-2.16, 0.44, 0.12], "Ti84": [-0.34, -2.19, 0.24], "N90": [-0.78, -1.59, 2.11], "Ti120": [0.02, 0.12, 2.79], "N89": [2.35, 1.65, 0.06], "N61": [-2.05, 0.38, -2.03], "N60": [0.31, 2.08, -2.03], "N69": [2.05, -0.45, -2.05], "N73": [-2.38, -1.72, -0.01], "N51": [-0.31, -2.13, -2.03], "N117": [2.0, -0.69, 2.08], "N108": [0.29, 2.09, 2.18], "N81": [-1.74, 2.5, 0.1]}, "PBEsol's initial-state changes of the near atoms' lines, with no hole, eV": {"Ti72 2p": 0.18, "Ti96 2p": 0.12, "Ti93 2p": 0.12, "Ti94 2p": 0.12, "Ti84 2p": -0.08, "N90 1s": -0.18, "Ti120 2p": -0.39, "N89 1s": -0.05, "N61 1s": -0.03, "N60 1s": -0.03, "N69 1s": -0.03, "N73 1s": -0.12, "N51 1s": -0.02, "N117 1s": -0.03, "N108 1s": 0.0, "N81 1s": 0.02}}], "agreement_of_the_functionals_on_the_changes": {"margin": 0.1, "all methods": {"on_each_atom's_sign": {"agree": 2, "disagree": 0}, "on_each_pair's_order": {"agree": 1, "disagree": 0}}, "LAK against r²SCAN": {"on_each_atom's_sign": {"agree": 2, "disagree": 0}, "on_each_pair's_order": {"agree": 1, "disagree": 0}, "mean_difference": 0.0, "mean_absolute_difference_as_percent_of_the_mean_size": 6.5, "mean_absolute_difference_in_changes_between_atoms_as_percent_of_their_mean_size": 6.5}, "PBEsol against r²SCAN": {"on_each_atom's_sign": {"agree": 2, "disagree": 0}, "on_each_pair's_order": {"agree": 1, "disagree": 0}, "mean_difference": 0.01, "mean_absolute_difference_as_percent_of_the_mean_size": 12.9, "mean_absolute_difference_in_changes_between_atoms_as_percent_of_their_mean_size": 12.9}}, "median minutes for one hole on 32 CPUs, with each functional starting from the last one's orbitals": {"PBEsol": 12.5, "r²SCAN": 10.4, "LAK": 12.9}, "run_times": ["single points of the ground state in VASP, in PBEsol, then r²SCAN, then LAK, 2 runs (304 to 305 atoms): 3,505 to 4,619 s each on 32 vCPUs (AMD EPYC).", "single points with a core hole in VASP, in PBEsol, then r²SCAN, then LAK, 10 runs (304 to 305 atoms): 1,310 to 3,851 s each on 32 vCPUs (AMD EPYC, Intel Xeon)."]}